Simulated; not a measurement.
{"formula": "Ca3LaIr", "space_group": "C2/m", "property": "Bader charges", "method": {"name": "r²SCAN, with Bader's analysis of the density", "program": "our DFT code", "known_error": "In our tests on over 100 crystals, our DFT code's and VASP's mean charges of an element differed by 0.01 e in the median, and by about 0.3 e at most, in perchlorates, where our DFT code's match a calculation with all the electrons."}, "notes": ["Sites are numbered by element in the order of the structure's list, and are given only where an element's atoms differ by 0.05 e or more.", "A Bader charge is not an oxidation state: in a salt it's usually smaller, and in an alloy it also counts how the atoms share the space.", "Our own script averages the atoms' charges, and gives any maximum of the density on a bond between two like atoms of a non-metal or metalloid to those atoms.", "Electrons between the atoms, as in an electride, count as an atom's unless the density has a maximum there.", "The values leave out spin–orbit coupling."], "values": {"mean_charges_e": {"Ca": 0.99, "La": 0.13, "Ir": -3.1}, "charges_of_unlike_sites_e": {"Ca1": 0.91, "Ca2": 1.03}, "mean_basin_volumes_Å3": {"Ca": 23.7, "La": 49.0, "Ir": 53.8}}, "structure": {"cell": {"a": 12.238, "b": 9.223, "c": 8.502, "beta": 133.49}, "sites": [["Ca", "4i", 0.0494, 0, 0.3587], ["Ca", "8j", 0.2458, 0.196, 0.1898], ["La", "4i", 0.452, 0, 0.7549], ["Ir", "4i", 0.2696, 0, 0.8827]], "relaxed_in": "r²SCAN", "starting_structure": "a calculated one from the Alexandria database"}, "ground_state": {"method": "r²SCAN", "program": "our DFT code", "energy_above_hull_meV_per_atom": 14, "magnetic_order": "none"}, "run_times": {"this_property": ["Our DFT code, r²SCAN single point with Bader charges (10 atoms, 256 k-points): 17 s on 16 vCPUs (AMD EPYC)."]}}